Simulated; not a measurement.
{"formula": "MgNi2TeO6", "space_group": "P2_1/c", "property": "relaxed structure and formation energy", "method": {"name": "r²SCAN+U (U = 2.4 eV on Ni)", "program": "dft", "known_error": "On oxides and halides with a U in our tests, it missed measured formation enthalpies by 0.03 eV per atom and volumes by 1% on average. Its competing phases and elements may have used any of our builds. Put on one zero, their energies agreed within 0.13 meV per atom in nine of ten, but about one magnetic run in fifty ended in another state."}, "notes": ["A learned potential took the relaxation's first steps, and DFT finished it. No distortion of lower symmetry was looked for, except any that an order of spins or orbitals brings, so the crystal may be unstable against one.", "The values with spin–orbit coupling rest on a further run, with no atom moved and the spins started along c. All the others leave it out.", "The hull is built from a list of measured and predicted phases of these elements, in the same method. Most of those were relaxed by a learned potential and then loosely by DFT, which in a few left the potential's cell as it was.", "The energies of the metals with a U, and of O₂, F₂ and Cl₂, each have a shift that is fitted to measured formation enthalpies.", "A label such as O1 counts that element's sites, in the structure's order.", "The formation energy is relative to hcp Mg, Ni's fitted energy, trigonal Te and O₂'s fitted energy.", "In our tests on oxides of divalent Mn or Ni, the gap in r²SCAN with a U was mostly too narrow, by up to 1.8 eV.", "r²SCAN+U can choose the wrong magnetic order, or give one to a crystal that really has none."], "structure": {"cell": {"a": 5.149, "b": 5.248, "c": 9.221, "beta": 123.11}, "sites": [["Mg", "2a", 0, 0, 0], ["Ni", "4e", 0.2022, 0.0445, 0.7055], ["Te", "2d", 0.5, 0, 0.5], ["O", "4e", 0.1476, 0.1799, 0.4672], ["O", "4e", 0.2185, 0.7115, 0.3947], ["O", "4e", 0.4111, 0.1039, 0.277]], "relaxed_in": "r²SCAN+U (U = 2.4 eV on Ni)", "before_relaxation": {"source": "a calculated one from the Alexandria database", "space_group": "P2_1/c", "cell": {"a": 5.2, "b": 5.3, "c": 9.324, "beta": 123.09}, "sites": [["Mg", "2a", 0, 0, 0], ["Ni", "4e", 0.2021, 0.0441, 0.7058], ["Te", "2d", 0.5, 0, 0.5], ["O", "4e", 0.1467, 0.1802, 0.4669], ["O", "4e", 0.2164, 0.7116, 0.3938], ["O", "4e", 0.4118, 0.1051, 0.2769]]}}, "values": {"formation_energy_eV_per_atom": -1.591, "energy_above_hull_meV_per_atom": 68, "band_gap_eV": 3.03, "gap_is_direct": false, "least_direct_gap_eV": 3.05, "density_g_per_cm3": 5.81, "volume_Å3_per_atom": 10.44, "magnetic_order": "antiferromagnetic", "kind_of_order_is_decided_in_this_method": true, "net_moment_μB_per_formula_unit": 0.0, "formation_energy_with_spin_orbit_eV_per_atom": -1.584, "band_gap_with_spin_orbit_eV": 3.03, "dimensions_of_bonding": 3, "is_polar": false, "nearest_neighbours_Å": {"Te–O": 1.92, "Mg–O": 1.93, "Ni–O": 2.01}, "neighbours": {"Mg": "6 O (2 at 1.93, 2 at 2.15 and 2 at 2.32 Å) [MgO₆ octahedron, uneven bonds, angles 77 to 103°]", "Ni": "6 O at 2.01 to 2.24 Å", "Te": "6 O (2 at 1.92, 2 at 1.93 and 2 at 1.95 Å) [TeO₆ octahedron, angles 86 to 94°]", "O1": "1 Te at 1.92 Å, 1 Mg at 1.93 Å and 2 Ni at 2.01 and 2.18 Å", "O2": "1 Te at 1.95 Å, 1 Mg at 2.15 Å and 2 Ni at 2.17 and 2.24 Å", "O3": "1 Te at 1.93 Å, 2 Ni at 2.05 and 2.06 Å and 1 Mg at 2.32 Å"}, "shortest_distances_of_other_pairs_Å": {"Mg–Ni": 2.87, "Ni–Ni": 3.21}, "lowest_mixture_of_other_formulas": [{"formula": "Ni3TeO6", "space_group": "R3", "share_of_atoms": 0.667, "formation_energy_eV_per_atom": -1.263, "structure_is_from": "the Materials Project"}, {"formula": "Mg3TeO6", "space_group": "R-3", "share_of_atoms": 0.333, "formation_energy_eV_per_atom": -2.425, "structure_is_from": "the Materials Project"}], "energy_above_that_mixture_meV_per_atom": 59}, "notes_on_the_results": {"notes": ["Through its 6 O, Mg shares faces with 2 Ni, and corners with 6 Ni and 6 Te. Through its 6 O, Ni shares a face with 1 Mg, edges with 1 Ni and 2 Te, and corners with 3 Mg, 4 Ni (Ni–O–Ni 115 to 133°) and 2 Te. Through its 6 O, Te shares edges with 4 Ni, and corners with 6 Mg and 4 Ni.", "The crystal lies 68 meV per atom above another structure of this formula, one from our own calculations in space group R3. That structure has a formation energy of −1.659 eV per atom and 10.5 Å³ per atom, and is listed with 10 atoms in its primitive cell. On its own mesh of k-points, that structure's gap is 2.8 eV in r²SCAN+U (a full calculation may find another magnetic order, and a gap that differs by about 1 eV).", "Occupations of the d shells' natural orbitals, out of 1 for each spin, with U = 2.4 eV on Ni: Ni, majority 1.00 × 5 and minority 1.00 × 2, 0.99, 0.15, 0.13.", "The band gap is indirect, from a point near k = (0.19, 0, −0.52) to Γ. The least direct gap lies at Γ. Here k is in the reciprocal axes of the conventional cell."]}, "run_times": {"relaxation_and_ground_state": ["The learned potential PET-OMat, first guess at the structure, which DFT may not use (20 atoms): 9 s on 4 vCPUs (AMD EPYC).", "r²SCAN+U single point, 7 runs (20 atoms): from 10 s (48 k-points, light settings) to 35 s (48 k-points, spin-polarised, light settings) on 4 vCPUs (AMD EPYC), summing to 2.8 min.", "r²SCAN+U single point, 13 runs (spin-polarised): from 7 s (20 atoms, 48 k-points, light settings) to 55 s (20 atoms, 200 k-points) on 16 vCPUs (AMD EPYC), summing to 3.9 min.", "r²SCAN+U relaxation (20 atoms, 48 k-points, spin-polarised, 5 steps): 14 s on 16 vCPUs (AMD EPYC).", "r²SCAN+U single point with band energies, 3 runs (20 atoms, spin-polarised): from 13 s (36 k-points, bands at 15 k-points) to 55 s (200 k-points, bands at 103 k-points) on 16 vCPUs (AMD EPYC), summing to 1.9 min.", "r²SCAN+U+SOC single point with band energies (20 atoms, 36 k-points, bands at 15 k-points): 1.8 min on 16 vCPUs (AMD EPYC).", "Together these used 2.3 vCPU-hours."]}}